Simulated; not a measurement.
{"formula": "BeAl2SiN4", "space_group": "I-42m", "property": "electronic permittivity and Born charges", "method": {"name": "HSE06 perturbation theory, with the ions held, on the structure from r²SCAN", "program": "dft", "known_error": "In our tests of HSE06 on 19 crystals without moments, the electronic permittivity was typically 2% from the measured one, and at worst 35% too low."}, "notes": ["The indices and the reflectance, at normal incidence, hold well below the gap and above the vibrations, and the polarisability is by Clausius and Mossotti's relation.", "Tensors have x along a and y in the plane of a and b, and a Born tensor is that of the atom at its site's listed position, with a row for each direction of the field.", "The structure's stability wasn't tested in HSE06.", "The remaining notes are on the crystal's structure and ground state.", "The gap in r²SCAN is typically 20 to 30% too narrow, by our tests."], "caution": "Some of these results are doubtful; see the notes after them.", "structure": {"cell": {"a": 4.22, "c": 8.446}, "sites": [["Be", "2a", 0, 0, 0], ["Al", "4d", 0, 0.5, 0.25], ["Si", "2b", 0, 0, 0.5], ["N", "8i", 0.2435, 0.2435, 0.3831]], "relaxed_in": "r²SCAN", "starting_structure": "a calculated one from the Alexandria database"}, "values": {"electronic_permittivity": 4.21, "refractive_index": 2.05, "principal_refractive_indices": [2.053, 2.053, 2.053], "birefringence": 0.0, "reflectance_below_the_gap": 0.119, "electronic_polarisability_Å3_per_formula_unit": 9.29, "electronic_permittivity_tensor": [[4.21, 0, 0], [0, 4.21, 0], [0, 0, 4.21]], "born_charges_e": [{"site": "Be", "mean": 1.78, "tensor": [[1.9, 0, 0], [0, 1.9, 0], [0, 0, 1.54]]}, {"site": "Al", "mean": 2.59, "tensor": [[2.53, 0.11, 0], [-0.11, 2.53, 0], [0, 0, 2.71]]}, {"site": "Si", "mean": 3.08, "tensor": [[3.07, 0, 0], [0, 3.07, 0], [0, 0, 3.08]]}, {"site": "N", "mean": -2.51, "tensor": [[-2.51, -0.19, 0.17], [-0.19, -2.51, 0.17], [0.15, 0.15, -2.51]]}]}, "ground_state": {"method": "r²SCAN", "program": "dft", "energy_above_hull_meV_per_atom": 50, "magnetic_order": "none"}, "notes_on_the_results": {"notes": ["Those differ slightly, which adds to the error of any difference between the runs, and can by itself fail a check.", "The field's first k-mesh was too coarse, so HSE06's response is from a finer one."]}, "run_times": {"this_property": ["HSE06 single point (8 atoms, 32 k-points): 6 s on 16 vCPUs (AMD EPYC).", "HSE06 DFPT permittivity and Born charges with their ground state (8 atoms, 32 k-points): 57 s on 16 vCPUs (AMD EPYC).", "HSE06 DFPT permittivity and Born charges with their ground state (8 atoms, 147 k-points, further k-points of its own for the field's response): 20 s on 16 vCPUs (AMD EPYC).", "Together these used 22 vCPU-minutes."]}}